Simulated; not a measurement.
{"formula": "KBiS2", "space_group": "R-3m", "property": "point defect", "of": {"defect": "Sn on Bi's site"}, "method": {"name": "DD-RSH-CAM supercell at one k-point, with the atoms held where r²SCAN+rVV10 left them after a search in PBEsol, and corrected for its size", "program": "VASP 6.6.1, with our DFT code for the band gap and the permittivities, and pydefect 0.10.1 for the correction", "known_error": "Seventeen donors' levels were 0.19 eV from measured ones on average, but the six deeper than 0.1 eV were 0.4 off and the worst 1.7."}, "notes": ["Charges from +1 to −1 were calculated, in a supercell of 48 atoms whose images lie 11.3 Å apart. There, at one mean-value k-point, away from Γ, VASP relaxed nine defect structures with PBEsol, and then, with r²SCAN+rVV10, the best at each charge that the defect held. A relaxation stops, often at its first step in the second functional, once it is predicted to gain under 4 meV more in the first or 8 meV in the second, and that gain is counted. One that runs out of steps may have up to 50 meV left. The size correction (after Kumagai and Oba) uses a static permittivity of 8 to 60 by axis.", "VASP then ran DD-RSH-CAM on four of the defect's structures and on the perfect cell, with the atoms held. Those are the states that were stable in r²SCAN or might become so, and the hybrid hasn't tested any other charge. The valence-band top is the perfect cell's highest level, moved by r²SCAN's step from its k-point to the true top, and the gap of 2.4 eV is DD-RSH-CAM's by our DFT code. These values leave out spin–orbit coupling, which narrows the ground state's gap by 0.55 eV. DD-RSH-CAM's share of exact exchange falls from 100% at short range to 14% at long range, which is the inverse of the crystal's electronic permittivity, and is half way between at 0.4 Å.", "Only the nearest neighbours are listed, so longer bonds may be left out.", "The remaining notes are on the crystal's structure and ground state.", "Without spin–orbit coupling, the gap in r²SCAN+rVV10 of a compound of Pb, Bi or Po can be far wider than the real one, as it is in PbTe and Bi₂Te₃.", "With spin–orbit coupling a gap in r²SCAN+rVV10 is usually too narrow, so it needn't be nearer the real one than the gap without."], "caution": "Some of these results are doubtful; see the notes after them.", "structure": {"cell": {"a": 4.105, "c": 22.032}, "sites": [["K", "3a", 0, 0, 0], ["Bi", "3b", 0, 0, 0.5], ["S", "6c", 0, 0, 0.2382]], "relaxed_in": "r²SCAN+rVV10", "starting_structure": "a measured one from the Crystallography Open Database"}, "values": {"host_band_gap_eV": 2.36, "stable_charges": null, "transition_levels": [{"charges": "+1/-1", "above_valence_band_eV": null, "below_conduction_band_eV": null}]}, "ground_state": {"method": "r²SCAN+rVV10", "program": "our DFT code", "energy_above_hull_meV_per_atom": 0, "magnetic_order": "none"}, "notes_on_the_results": {"notes": ["As the Fermi level rises through the gap, the defect's charge seems to go from +1 to −1. (+1/−1) isn't settled: at a charge of 0, the study in r²SCAN, with self-interaction taken out, traps its electron, and the hybrid binds it less than that study does, and by under 0.6 eV if at all, on a structure from that study. Whatever that state's energy, the charges +1 and −1 cross 1.84 eV above the valence-band top and 0.52 eV below the conduction-band bottom, so the donor level is at least that deep. The charge of −1 may not be stable at all, since the state at a charge of 0 may lie lower.", "Counting from the valence-band top, the study from r²SCAN+rVV10's energies, in HSE06's gap of 2.1 eV, has (+1/0) at 1.48 eV; (0/−1) unsettled at 1.70 eV. That puts (+1/0) 0.66 eV below HSE06's conduction-band bottom. That study's energy at a charge of 0 isn't plain r²SCAN's, whose self-interaction tends to spread a carrier. The trapped electron's energy is taken from its orbital, as calculated in the same structure without that carrier. Not all of that study's levels are settled.", "At a charge of −1, it has 6 S at 2.89 to 2.93 Å, where Bi had 6 S at 2.85 Å. At a charge of +1, it has 6 S at 2.62 Å, where Bi had 6 S at 2.85 Å.", "With self-interaction taken out, the study in r²SCAN traps an electron 0.66 eV from the conduction-band bottom, at a charge of 0. Methods can differ by half an eV or more on such a carrier, even on one structure.", "These further numbers aren't settled. A state at a charge of 0 isn't counted, since a carrier is bound less than in r²SCAN with its self-interaction taken out. If it is counted, then by DD-RSH-CAM's own states, at +1, 0 and −1, the metastable (+1/0) lies 0.30 eV below the conduction-band bottom.", "The remaining notes are on the crystal's structure and ground state.", "Learned potentials relaxed some other structures of this formula and put them higher, and DFT didn't calculate them, so one may still be lower."]}, "run_times": {"this_property": ["Our DFT code, r²SCAN DFPT permittivity and Born charges with their ground state (4 atoms, 196 k-points, further k-points of its own for the field's response): 22 s on 4 vCPUs (AMD EPYC).", "Our DFT code, RPA@r²SCAN dielectric matrix at one q-point with its ground state (4 atoms, 4 k-points, 962 empty bands, 150 eV screening cutoff): 5 s on 16 vCPUs (AMD EPYC).", "Our DFT code, DD-RSH-CAM single point (4 atoms, 100 k-points): 14 s on 16 vCPUs (AMD EPYC).", "Our DFT code, DD-RSH-CAM's screened stand-in single point with band energies (4 atoms, 100 k-points, bands at 5 k-points): 40 s on 16 vCPUs (AMD EPYC).", "Our DFT code, r²SCAN single point, 2 runs (4 atoms): 4 s (100 k-points) and 6 s (392 k-points) on 4 vCPUs (AMD EPYC).", "Our DFT code, r²SCAN single point with band energies, 4 runs (4 atoms, 100 k-points): from 4 s (bands at 15 k-points) to 7 s (bands at 69 k-points) on 4 vCPUs (AMD EPYC), summing to 22 s.", "Our DFT code, HSE06 single point with band energies (4 atoms, 100 k-points, bands at 5 k-points): 34 s on 16 vCPUs (AMD EPYC).", "Our DFT code, r²SCAN single point with band energies (4 atoms, 196 k-points, bands at 4 k-points): 7 s on 4 vCPUs (AMD EPYC).", "Our DFT code, r²SCAN DFPT Γ-point phonons, permittivity and Born charges with their ground state (4 atoms, 196 k-points, further k-points of its own for the field's response): 22 s on 4 vCPUs (AMD EPYC).", "Our DFT code, r²SCAN DFPT Γ-point phonons with their ground state (4 atoms, 578 k-points): 13 s on 16 vCPUs (AMD EPYC).", "pydefect, finite-size charge corrections, 16 runs: 2 to 4 s each on 4 vCPUs, summing to 39 s.", "Its runs, timed or not, include those on the perfect crystal, and the semilocal search for the defect's structures."]}}